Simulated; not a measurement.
{"formula": "Nb3Rh3Pt2", "space_group": "Pmmm", "property": "Bader charges", "method": {"name": "r²SCAN, with Bader's analysis of the density", "program": "our DFT code", "known_error": "In our tests on over 100 crystals, our DFT code's and VASP's mean charges of an element differed by 0.01 e in the median, and by about 0.3 e at most, in perchlorates, where our DFT code's match a calculation with all the electrons."}, "notes": ["Sites are numbered by element in the order of the structure's list, and are given only where an element's atoms differ by 0.05 e or more.", "A Bader charge is not an oxidation state: in a salt it's usually smaller, and in an alloy it also counts how the atoms share the space.", "Our own script averages the atoms' charges, and gives any maximum of the density on a bond between two like atoms of a non-metal or metalloid to those atoms.", "Electrons between the atoms, as in an electride, count as an atom's unless the density has a maximum there.", "The values leave out spin–orbit coupling."], "values": {"mean_charges_e": {"Nb": 1.25, "Rh": -0.52, "Pt": -1.1}, "charges_of_unlike_sites_e": {"Nb1": 1.06, "Nb2": 1.35, "Rh1": -0.39, "Rh2": -0.76, "Rh3": -0.4}, "mean_basin_volumes_Å3": {"Nb": 12.8, "Rh": 15.7, "Pt": 18.6}}, "structure": {"cell": {"a": 3.936, "b": 3.967, "c": 7.874}, "sites": [["Nb", "1a", 0, 0, 0], ["Nb", "2s", 0.5, 0, 0.2603], ["Rh", "1c", 0, 0, 0.5], ["Rh", "1f", 0.5, 0.5, 0], ["Rh", "1h", 0.5, 0.5, 0.5], ["Pt", "2r", 0, 0.5, 0.2538]], "relaxed_in": "r²SCAN", "starting_structure": "a calculated one from the Alexandria database"}, "ground_state": {"method": "r²SCAN", "program": "our DFT code", "energy_above_hull_meV_per_atom": 33, "magnetic_order": "none"}, "run_times": {"this_property": ["Our DFT code, r²SCAN single point with Bader charges (8 atoms, 700 k-points): 29 s on 4 vCPUs (AMD EPYC)."]}}